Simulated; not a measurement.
{"material": "amorphous As₂₉Se₃₈Te₃₃", "nominal_atomic_percent": {"As": 29.0, "Se": 38.0, "Te": 33.0}, "how_its_cells_were_made": "A learned potential (a NEP) cooled 6 melts of about 100 atoms (starting temperature 1200 K) at 0.7 K/ps, under 0.3 GPa, and another, PET-MAD, annealed them. VASP, in r²SCAN+rVV10 without spin, then relaxed each glass's atoms and volume at 0 K. The melts were cooled under a load, which was chosen to bring six trial glasses near their measured densities. So fast a quench leaves more disorder than a real glass has, and the composition may really crystallise or unmix.", "cells": 6, "density": {"method": "The volume that VASP's r²SCAN+rVV10 gave after the learned potential's quench.", "known_error": "It was about 4% under the measured density in 32 chalcogenide glasses and films.", "g_per_cm3": 4.94}, "thermal_conductivity": {"method": "Calculated by the harmonic theory of Allen and Feldman, in r²SCAN+rVV10 without spin, by our plane-wave PAW DFT code. That relaxed each cell's atoms again at its volume, to 0.003 eV/Å, and found its force constants by perturbation theory, at 300 eV and Γ. They were interpolated to 4×4×4 wavevectors, with the long-ranged forces of the Born charges. Those forces are left out in cells 1, 3, 5 and 6, and the levels there are smeared by 0.05 eV. A mode's diffusivity sums its couplings to the others by the heat flux, and we gave that sum's delta function a Gaussian's standard deviation of 0.31 to 0.33 meV, which is four spacings of the lower half of the modes. The modes have Bose–Einstein statistics, and the structure is frozen at every temperature. Anharmonicity, the long free paths of sound waves, any electrons' heat and a film's interfaces are left out.", "known_error": "It usually reads low, and it failed its check on changes. For about 35 chalcogenide glasses and films at room temperature, it gave a median of about 0.75 of the measured value, and 0.6 to 1.15 for eight in ten. Most bulk selenides read about 0.7, as did Ge₂Sb₂Te₅, the best-measured film, while one laboratory's films and two Te-rich glasses mostly read high. It followed the changes among bulk Ge–Ga–Se glasses, but among like tellurides it did worse than assuming none. Other temperatures are unchecked, and many such glasses soften or crystallise below 600 K.", "numerical_tests": "In tests on about ten chalcogenide cells, another k-point moved the value at 300 K by up to 4%, and the recommended 500 eV by about 1% at most. Leaving out the Born charges' forces lowered it by 2 to 6%. VASP's force constants, with our own sum, gave 7% more in one cell. Twice the atoms moved GeSe₂'s by −1 ± 3%.", "cautions": ["Some of these results are doubtful; see the notes after them."], "at_300_k_w_per_m_k": 0.135, "its_standard_error_over_the_cells": 0.002, "by_cell_at_300_k_w_per_m_k": {"1": 0.138, "2": 0.13, "3": 0.138, "4": 0.129, "5": 0.14, "6": 0.138}, "thermal_diffusivity_at_300_k_mm2_per_s": 0.107, "by_temperature_w_per_m_k": {"100 K": 0.127, "150 K": 0.132, "200 K": 0.134, "250 K": 0.135, "300 K": 0.135, "400 K": 0.136, "500 K": 0.136, "600 K": 0.136}, "notes_on_the_results": {"cautions": ["In cells 1, 3 and 6, some interpolated modes away from Γ are imaginary, and are left out.", "Cell 5: Its response to a field was very uneven, or off by over 10% by the program's estimate, so it was run again without the field."]}}, "minimum_thermal_conductivity": {"method": "Cahill and Pohl's formula, for comparison, with the speeds of sound from Voigt's averages of VASP's r²SCAN+rVV10 elastic constants. For those a learned potential proposed how the ions follow a strain.", "known_error": "It reads high. For about 35 chalcogenides, the value at 300 K was a median 1.3 times the measured one, and 1.1 to 2.1 for eight in ten. Such cells' Young's moduli average about 14% under the measured ones, so the speeds are probably a little low.", "longitudinal_and_transverse_speeds_km_per_s": [2.1, 1.09], "at_300_k_w_per_m_k": 0.24, "at_high_temperature_w_per_m_k": 0.24}, "thermodynamics": {"method": "Our harmonic sums over the same r²SCAN+rVV10 modes of our DFT code, at constant volume.", "known_error": "They weren't checked against measurements. They leave out anharmonicity, expansion, the glass transition and the configurational entropy.", "heat_capacity_j_per_g_k": {"100 K": 0.201, "150 K": 0.231, "200 K": 0.244, "250 K": 0.252, "300 K": 0.256, "400 K": 0.26, "500 K": 0.262, "600 K": 0.263}, "vibrational_entropy_at_300_k_j_per_k_and_mole_of_atoms": 45.6, "zero_point_energy_mev_per_atom": 22.5}, "vibrations": {"method": "Our sums over the same harmonic r²SCAN+rVV10 modes and Allen–Feldman diffusivities of our DFT code, with the cells pooled. A participation ratio is 1 where all atoms share a mode's energy equally.", "known_error": "They weren't checked against measurements. In four cells of various glasses, VASP's wavenumbers agreed within about 5 cm⁻¹ (root mean square). So small a cell describes the lowest band poorly, and overstates a localised mode's participation ratio.", "columns": ["per cent of the modes", "their mean diffusivity in mm²/s", "per cent of the conductivity at 300 K", "their mean participation ratio at Γ", "per cent of the infrared intensity at Γ, by the Born charges of cells 2 and 4"], "by_wavenumber_per_cm": {"0 to 20": [3.7, 0.411, 14.7, 0.37, 0.8], "20 to 40": [11.5, 0.257, 28.5, 0.46, 3.1], "40 to 60": [13.2, 0.186, 23.7, 0.46, 5.0], "60 to 80": [12.7, 0.127, 15.6, 0.42, 4.8], "80 to 100": [10.8, 0.083, 8.6, 0.36, 6.3], "100 to 120": [6.8, 0.048, 3.0, 0.25, 8.8], "120 to 140": [4.2, 0.02, 0.8, 0.12, 4.6], "140 to 160": [3.5, 0.013, 0.4, 0.07, 5.5], "160 to 180": [4.5, 0.013, 0.5, 0.07, 10.4], "180 to 200": [5.5, 0.016, 0.8, 0.08, 13.9], "200 to 220": [7.6, 0.02, 1.3, 0.12, 15.9], "220 to 240": [6.2, 0.016, 0.9, 0.11, 9.4], "240 to 260": [6.5, 0.016, 0.9, 0.1, 9.0], "260 to 280": [3.3, 0.007, 0.2, 0.07, 2.6], "280 to 300": [0.1, 0.001, 0.0, 0.03, 0.0]}}, "run_times": ["r²SCAN+rVV10 relaxation, perturbation theory and Allen–Feldman sums in our DFT code, 4 runs (97 to 103 atoms): 876 to 3,474 s each on 16 vCPUs (AMD EPYC).", "r²SCAN+rVV10 relaxation, perturbation theory with a field and Allen–Feldman sums in our DFT code, 3 runs (97 to 103 atoms): 1,251 to 3,752 s each on 16 vCPUs (AMD EPYC)."]}